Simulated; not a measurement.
{"formula": "Ta12O29", "space_group": "C2/m", "property": "band gap", "method": {"name": "HSE06, without phonons or spin–orbit coupling, but for the values that name the coupling", "program": "dft", "known_error": "In our tests HSE06 closed several narrow gaps, of up to 0.3 eV, and an optical one of 0.75 eV. A zero can also be false where the real crystal has a lower symmetry."}, "notes": ["The calculation keeps the crystal's symmetry, so it could miss a gap that needs orbitals or charges to order, or atoms to pair."], "values": {"band_gap_eV": 0.0, "band_gap_with_spin_orbit_eV": 0.0}, "structure": {"cell": {"a": 20.686, "b": 3.841, "c": 15.647, "beta": 113.09}, "sites": [["Ta", "4i", 0.0391, 0, 0.1318], ["Ta", "4i", 0.0677, 0, 0.6], ["Ta", "4i", 0.12, 0, 0.4034], ["Ta", "4i", 0.1452, 0, 0.8699], ["Ta", "4i", 0.2243, 0, 0.1344], ["Ta", "4i", 0.3037, 0, 0.4024], ["O", "2a", 0, 0, 0], ["O", "4i", 0.0316, 0, 0.4387], ["O", "4i", 0.0556, 0, 0.8648], ["O", "4i", 0.0766, 0, 0.2808], ["O", "4i", 0.1019, 0, 0.7246], ["O", "4i", 0.1383, 0, 0.1421], ["O", "4i", 0.1655, 0, 0.5709], ["O", "4i", 0.1894, 0, 0.0016], ["O", "4i", 0.2184, 0, 0.416], ["O", "4i", 0.249, 0, 0.8593], ["O", "4i", 0.2724, 0, 0.2768], ["O", "4i", 0.333, 0, 0.1385], ["O", "4i", 0.3667, 0, 0.5564], ["O", "4i", 0.4152, 0, 0.4156], ["O", "4i", 0.4557, 0, 0.854]], "relaxed_in": "r²SCAN", "starting_structure": "a guess, made by putting other elements into another crystal's structure, and relaxing or resizing it with learned potentials"}, "ground_state": {"method": "r²SCAN", "program": "dft", "energy_above_hull_meV_per_atom": 19, "band_gap_eV": 0.0, "band_gap_with_spin_orbit_eV": 0.0, "magnetic_order": "none"}, "notes_on_the_results": {"notes": ["When HSE06 is made self-consistent with spin–orbit coupling, there is still no gap.", "The remaining notes are on the crystal's structure and ground state.", "The ground state's Fermi level lies about 0.8 eV above a gap of about 2.5 eV, with 2 electrons between them for every 41 atoms."]}, "run_times": {"this_property": ["HSE06 single point with band energies (41 atoms, 24 k-points, bands at 6 k-points): 6.8 min on 32 vCPUs (AMD EPYC).", "HSE06 single point (41 atoms, 24 k-points): 2.6 min on 32 vCPUs (AMD EPYC).", "r²SCAN+SOC single point with band energies (41 atoms, 54 k-points, with a search for the band edges over many further k-points): 1.9 min on 16 vCPUs (AMD EPYC).", "HSE06+SOC single point with band energies (41 atoms, 24 k-points, bands at 2 k-points): 9.1 h on 8 vCPUs (AMD EPYC).", "Together these used 78 vCPU-hours."]}}